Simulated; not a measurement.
{"formula": "BiSn3Se6", "space_group": "P2_1/m", "property": "relaxed structure and formation energy", "method": {"name": "r²SCAN+rVV10", "program": "dft", "known_error": "On layered crystals in our tests, it missed measured formation enthalpies by 0.08 eV per atom and volumes by 1.9% on average. Its competing phases and elements may have used any of our builds. Put on one zero, their energies agreed within 0.13 meV per atom in nine of ten, but about one magnetic run in fifty ended in another state."}, "notes": ["The values with spin–orbit coupling rest on a further run, with no atom moved. All the others leave it out. In our tests on four compounds of Pb, formation energies lay 0.12 eV per atom below measured enthalpies on average without the coupling, and 0.03 below with it.", "The hull is built from a list of measured and predicted phases of these elements, in the same method. Most of those were relaxed by a learned potential and then loosely by DFT, which in a few left the potential's cell as it was.", "Without spin–orbit coupling, which lowers free atoms of Tl, Pb, Bi and Po, the cohesive energy is too high.", "The states at the Fermi level are averaged over about 0.1 eV.", "A label such as Sn1 counts that element's sites, in the structure's order.", "The formation energy is relative to rhombohedral Bi, grey Sn and trigonal Se.", "Our list of phases has no other structure of this formula, so none was compared."], "structure": {"cell": {"a": 10.384, "b": 3.969, "c": 13.64, "beta": 100.86}, "sites": [["Bi", "2e", 0.1706, 0.25, 0.4569], ["Sn", "2e", 0.3543, 0.25, 0.9277], ["Sn", "2e", 0.5832, 0.25, 0.6834], ["Sn", "2e", 0.9368, 0.25, 0.2083], ["Se", "2e", 0.0423, 0.25, 0.6337], ["Se", "2e", 0.0961, 0.25, 0.9338], ["Se", "2e", 0.2319, 0.25, 0.2569], ["Se", "2e", 0.6145, 0.25, 0.9292], ["Se", "2e", 0.6379, 0.25, 0.4868], ["Se", "2e", 0.6747, 0.25, 0.2128]], "relaxed_in": "r²SCAN+rVV10", "before_relaxation": {"source": "a calculated one from the Alexandria database", "space_group": "P2_1/m", "cell": {"a": 10.528, "b": 4.027, "c": 14.09, "beta": 101.74}, "sites": [["Bi", "2e", 0.1671, 0.25, 0.4569], ["Sn", "2e", 0.3538, 0.25, 0.929], ["Sn", "2e", 0.5814, 0.25, 0.6711], ["Sn", "2e", 0.9372, 0.25, 0.2107], ["Se", "2e", 0.0403, 0.25, 0.6303], ["Se", "2e", 0.0935, 0.25, 0.9285], ["Se", "2e", 0.2341, 0.25, 0.2657], ["Se", "2e", 0.6135, 0.25, 0.9307], ["Se", "2e", 0.6387, 0.25, 0.4834], ["Se", "2e", 0.6746, 0.25, 0.2092]]}}, "values": {"formation_energy_eV_per_atom": -0.41, "energy_above_hull_meV_per_atom": 42, "cohesive_energy_eV_per_atom": 3.33, "band_gap_eV": 0.0, "states_at_fermi_level_per_eV_per_atom": 0.23, "unenhanced_sommerfeld_coefficient_mJ_per_K2_per_mol_of_atoms": 0.54, "density_g_per_cm3": 6.25, "volume_Å3_per_atom": 27.61, "magnetic_order": "none", "formation_energy_with_spin_orbit_eV_per_atom": -0.379, "band_gap_with_spin_orbit_eV": 0.0, "states_at_fermi_level_with_spin_orbit_per_eV_per_atom": 0.24, "dimensions_of_bonding": 2, "is_polar": false, "nearest_neighbours_Å": {"Sn–Se": 2.7, "Bi–Se": 2.81}, "neighbours": {"Bi": "6 Se at 2.81 to 3.05 Å [BiSe₆ octahedron, angles 81 to 100°]", "Sn1": "6 Se (2 at 2.70, 2 at 2.74 and 2 at 2.76 Å) [SnSe₆ octahedron]", "Sn2": "4 Se (2 at 2.77, 1 at 2.84 and 1 at 3.31 Å) [SnSe₄, all to one side, with angles of 77, 91, 92 and 163°; 2 more Se at 3.55 Å]", "Sn3": "6 Se at 2.73 to 3.01 Å [SnSe₆ octahedron, uneven bonds, angles 85 to 98°]", "Se1": "2 Sn at 2.91 Å and 3 Bi (1 at 2.97 and 2 at 3.05 Å)", "Se2 and Se6": "3 Sn at 2.70 to 2.75 Å", "Se3": "3 Sn (2 at 2.77 and 1 at 3.01 Å) and 1 Bi at 2.92 Å", "Se4": "4 Sn (1 at 2.70, 2 at 2.76 and 1 at 3.31 Å)", "Se5": "2 Bi at 2.81 Å and 1 Sn at 2.84 Å"}, "shortest_distances_of_other_pairs_Å": {"Bi–Sn": 3.78, "Sn–Sn": 3.8, "Bi–Bi": 3.97}, "lowest_mixture_of_other_formulas": [{"formula": "SnSe2", "space_group": "P-3m1", "share_of_atoms": 0.45, "formation_energy_eV_per_atom": -0.443, "structure_is_from": "the Materials Project"}, {"formula": "SnSe", "space_group": "Pnma", "share_of_atoms": 0.3, "formation_energy_eV_per_atom": -0.478, "structure_is_from": "the Materials Project"}, {"formula": "Bi2Se3", "space_group": "R-3m", "share_of_atoms": 0.25, "formation_energy_eV_per_atom": -0.439, "structure_is_from": "the Materials Project"}], "energy_above_that_mixture_meV_per_atom": 42}, "notes_on_the_results": {"notes": ["DFT reaches this structure both by itself and after a learned potential has taken the relaxation's first steps. No distortion of lower symmetry was looked for, except any that an order of spins or orbitals brings, so the crystal may be unstable against one.", "Through its 6 Se, Bi shares a face with 1 Sn, edges with 4 Bi and 2 Sn, and corners with 4 Sn. Through its 6 Se, Sn1 shares edges with 6 Sn, and corners with 3 Sn (Sn–Se–Sn 95 to 134°). Through its 4 Se, Sn2 shares edges with 2 Bi, and corners with 7 Sn (Sn–Se–Sn 91 to 134°). Through its 6 Se, Sn3 shares a face with 1 Bi, edges with 4 Sn, and corners with 4 Bi and 2 Sn (Sn–Se–Sn 133°).", "The strongest bonds, judged by their lengths, form layers, and the shortest contact between those is Sn–Se at 3.31 Å.", "No moments survive from a start with parallel spins.", "Its electrons could fill whole bands, but these overlap the next by at least 0.95 eV."]}, "run_times": {"relaxation_and_ground_state": ["The learned potential PET-MAD, first guess at the structure, which DFT may not use (20 atoms): 17 s on 4 vCPUs (AMD EPYC).", "r²SCAN+rVV10 single point, 4 runs (20 atoms): from 12 s (72 k-points, light settings) to 23 s (72 k-points, spin-polarised, light settings) on 16 vCPUs (AMD EPYC), summing to 61 s.", "r²SCAN+rVV10 relaxation, 4 runs (20 atoms): from 17 s (30 k-points, 5 steps) to 52 s (160 k-points, 6 steps) on 16 vCPUs (AMD EPYC), summing to 2.3 min.", "r²SCAN+rVV10 single point with band energies (20 atoms, 84 k-points, bands at 138 k-points): 44 s on 16 vCPUs (AMD EPYC).", "r²SCAN+rVV10 single point with density of states (20 atoms, 36 k-points, 288-point k-mesh for the density of states): 24 s on 16 vCPUs (AMD EPYC).", "r²SCAN+rVV10+SOC single point with density of states (20 atoms, 36 k-points, 288-point k-mesh for the density of states): 78 s on 16 vCPUs (AMD EPYC).", "Together these used 94 vCPU-minutes."]}}